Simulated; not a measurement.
{"formula": "SrPb2P2", "space_group": "R-3m", "property": "refractive index and optical absorption", "method": {"name": "r²SCAN with spin–orbit coupling, by independent particles, with the shift that would give HSE06's gap without the coupling, and without excitons, local fields or phonons", "program": "dft"}, "notes": ["Optical spectrum by independent particles, in the DFT code with r²SCAN and spin–orbit coupling, on the structure that r²SCAN+rVV10 relaxed, without excitons, local fields or phonons. Each transition is smeared by 0.1 eV, which limits how well an onset is placed.", "The remaining notes are on the crystal's structure and ground state.", "The ground state's two gaps alone don't show whether spin–orbit coupling has inverted the bands.", "Without spin–orbit coupling, the gap in r²SCAN+rVV10 of a compound of Pb, Bi or Po can be far wider than the real one, as it is in PbTe and Bi₂Te₃.", "With spin–orbit coupling a gap in r²SCAN+rVV10 is usually too narrow, unless the bands are inverted, so it needn't be nearer the real one than the gap without."], "caution": "Some of these results are doubtful; see the notes after them.", "values": {"refractive_index_at_589_nm": null, "onset_of_direct_absorption_at_1_per_μm_eV": null}, "structure": {"cell": {"a": 4.175, "c": 28.167}, "sites": [["Sr", "3a", 0, 0, 0], ["Pb", "6c", 0, 0, 0.2166], ["P", "6c", 0, 0, 0.4006]], "relaxed_in": "r²SCAN+rVV10", "starting_structure": "a calculated one from the Alexandria database"}, "ground_state": {"method": "r²SCAN+rVV10", "program": "dft", "energy_above_hull_meV_per_atom": 0, "magnetic_order": "none"}, "notes_on_the_results": {"notes": ["Since the unshifted direct gap with the coupling is so narrow, none of the figures in these notes is given as a value.", "Every transition is moved up by 0.12 eV, which without the coupling would make the least direct gap 0.41 eV, as in HSE06. The coupling narrows r²SCAN's least direct gap by 0.21 eV, to 0.08 eV, which the shift makes 0.20 eV. It narrows r²SCAN's band gap by 0.21 eV, and the same change turns the 0.41 eV in HSE06 into 0.20 eV.", "Averaged over polarisations, absorption reaches 1 per μm (10⁴ cm⁻¹) at 0.56 eV, which is 0.35 eV above the band gap of 0.20 eV, and 10 per μm at 1.61 eV. At 589 nm (2.10 eV) it is 20 per μm. Direct absorption that is under 1 per μm, but can still matter in a thick piece, begins at the least direct gap of 0.20 eV.", "The polarisations' onsets lie close together: their spread, from where one reaches 1 per μm to where all do, is 0.01 eV.", "Up to 7 eV, the mean ε₂, smoothed by 0.1 eV, has a peak of 22 at 3.7 eV.", "With the ions held, the mean permittivity is 15.04 in the static limit, for a long-wave index of 3.88 and a birefringence of 0.142. At 589 nm the mean refractive index is 4.14 (4.39 across c and 3.60 along c), with a birefringence of 0.792. That photon's energy lies above the direct gap, so the index there is the real part of a complex one, and can change fast with the wavelength. The mean index rises by 0.1398 from 656 to 486 nm, for an Abbe number of 22.5, which doesn't count, since the crystal absorbs at or near those wavelengths.", "Sunlight (AM1.5G) offers 69.0 mA/cm² above the band gap of 0.20 eV, of which a film 500 nm thick on a mirror, with no reflection at its front, absorbs 62.8. With only the radiative loss of a perfect absorber with that gap, the film's efficiency would be 1.3%.", "Without the coupling, by the same functional and shift, absorption would reach 1 per μm at 0.89 eV, which is 0.48 eV above its band gap of 0.41 eV; the spread between polarisations would be 0.08 eV; at 589 nm the absorption would be 15 per μm and the index 4.14; the film's efficiency would be 8.1%.", "Local fields would lower the index and the absorption most for light polarised perpendicular to its layers. The shift exceeds the unshifted direct gap with the coupling, so the strength of the absorption near the edge is uncertain. With the coupling the unshifted direct gap is under 0.15 eV. In this sum one k-point at so narrow a gap stands for its whole cell of the mesh, or is missed, so the absorption near the edge and the permittivity can be out several times over."], "on_the_method": {"known_error": "Our tests don't cover a spectrum that fails its checks."}}, "run_times": {"this_property": ["r²SCAN single point, 2 runs (5 atoms): 5 s (100 k-points) and 9 s (338 k-points) on 4 vCPUs (Intel Xeon).", "r²SCAN single point with band energies, 3 runs (5 atoms, 200 k-points): from 8 s (bands at 22 k-points) to 15 s (bands at 104 k-points) on 4 vCPUs (Intel Xeon), summing to 31 s.", "HSE06 single point with band energies, 2 runs (5 atoms, 121 k-points): 15 s (bands at 3 k-points) and 17 s (bands at 4 k-points) on 16 vCPUs (AMD EPYC).", "r²SCAN+SOC single point with band energies (5 atoms, 121 k-points, with a search for the band edges over many further k-points): 18 s on 16 vCPUs (Intel Xeon).", "r²SCAN+SOC ground state and band symmetries (5 atoms, 6×6×6 k-mesh): 9 s on 16 vCPUs (AMD EPYC).", "r²SCAN+SOC single point with independent-particle optics (5 atoms, 392 k-points, 25,088-point k-mesh for the optics, 110 bands): 12 min on 16 vCPUs (AMD EPYC).", "r²SCAN single point with independent-particle optics (5 atoms, 392 k-points, 25,088-point k-mesh for the optics, 55 bands): 67 s on 16 vCPUs (Intel Xeon).", "r²SCAN single point with independent-particle optics (5 atoms, 338 k-points, 169-point k-mesh for the optics, 55 bands, k·p interpolation between the k-points): 23 s on 4 vCPUs (Intel Xeon).", "Together these used 3.9 vCPU-hours."]}}